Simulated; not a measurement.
{"formula": "Sc4RuCu2", "space_group": "R-3m", "property": "plasma frequency and Fermi velocity", "method": {"name": "r²SCAN", "program": "The DFT code and BoltzTraP2 26.3.1", "known_error": "In our tests on 28 metals, its plasma frequencies missed the measured ones by 13% in the median and were mostly too high, most of all in the magnets Fe and FeSn, at 1.7 and 2.6 times the measured."}, "notes": ["BoltzTraP2 interpolated the bands from 169 irreducible k-points. The sums over the Fermi surface are at 300 K, without spin–orbit coupling. The plasma frequency is Drude's, unscreened. All electrons are taken to have one mean free path λ, which isn't calculated. Correlations that make electrons heavier are left out."], "values": {"plasma_frequency_eV": 3.49, "rms_fermi_velocity_1e5_m_per_s": 3.46, "resistivity_times_mean_free_path_1e-16_ohm_m2": 14.8, "lowest_plasma_frequency_eV": 3.47, "highest_plasma_frequency_eV": 3.53, "resistivity_times_mean_free_path_along_best_axis_1e-16_ohm_m2": 14.3, "resistivity_times_mean_free_path_along_worst_axis_1e-16_ohm_m2": 15.1}, "structure": {"cell": {"a": 4.537, "c": 21.991}, "sites": [["Sc", "6c", 0, 0, 0.1243], ["Sc", "6c", 0, 0, 0.3768], ["Ru", "3a", 0, 0, 0], ["Cu", "6c", 0, 0, 0.2552]], "relaxed_in": "r²SCAN", "starting_structure": "a calculated one from the Alexandria database"}, "ground_state": {"method": "r²SCAN", "program": "dft", "energy_above_hull_meV_per_atom": 79, "magnetic_order": "none"}, "notes_on_the_results": {"notes": ["The plasma frequency is 3.47 eV in the ab plane and 3.53 along c, with a root mean square of 3.49. On their own k-mesh, these sums have 0.73 states per eV and atom at the Fermi level.", "The resistivity times λ is 15.1 × 10⁻¹⁶ Ω m² in the ab plane and 14.3 along c, with a harmonic mean of 14.8."]}, "run_times": {"this_property": ["r²SCAN single point with band energies, 2 runs (7 atoms, 392 k-points): 13 s (bands at 58 k-points) and 22 s (bands at 169 k-points) on 4 vCPUs (Intel Xeon).", "r²SCAN single point with band energies (7 atoms, 392 k-points, bands at 320 k-points): 10 s on 16 vCPUs (AMD EPYC).", "BoltzTraP2, band interpolation and Boltzmann transport, 2 runs (7 atoms, 5 bands): 3 s (58 irreducible k-points) and 3 s (169 irreducible k-points) on 4 vCPUs (AMD EPYC).", "Together these used 5.4 vCPU-minutes."]}}